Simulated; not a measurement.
{"formula": "CsRh(HF2)F4", "space_group": "P-1", "property": "electric field gradients and quadrupole couplings", "method": {"name": "r²SCAN", "program": "dft", "known_error": "In our tests on 74 crystals, none a known magnet or with a U, 83 quadrupole couplings lay typically 10% from the measured ones, but small ones can be far off, and in four salts with nearly degenerate d orbitals Fe's Mössbauer splittings were mostly 1.6 to 3 times too large."}, "notes": ["The gradients are for atoms at rest. Vzz is the tensor's principal value of largest size. A coupling is the size of eQVzz/h, for the isotope's tabulated quadrupole moment Q (Stone, IAEA, INDC(NDS)-0833, 2021). A site's number counts its element's sites in the structure's order.", "The gradients are those of the magnetic state, whose order, uneven filling of the orbitals or slight distortion can give a site a gradient or an asymmetry that the structure's symmetry forbids. Where it makes a site's atoms differ, the largest is given. An NQR line leaves out the hyperfine field of that order, which would split it.", "Our tests had no ²H.", "The remaining notes are on the crystal's structure and ground state.", "r²SCAN can choose the wrong magnetic order, or give one to a crystal that really has none."], "caution": "Some of these results are doubtful; see the notes after them.", "values": {"sites": {"Cs": {"Vzz_1e21_V_per_m2": -5.85, "asymmetry": 0.32, "Vzz_axis": "towards a neighbouring F", "isotope": "133Cs", "quadrupole_coupling_size_MHz": 0.485, "highest_NQR_line_MHz": 0.103}, "Rh": {"Vzz_1e21_V_per_m2": -11.3, "asymmetry": 0.17}, "H": {"Vzz_1e21_V_per_m2": 0.84, "asymmetry": 0.32, "isotope": "2H", "quadrupole_coupling_size_MHz": 0.058, "highest_NQR_line_MHz": 0.048}, "F1": {"Vzz_1e21_V_per_m2": 16.9, "asymmetry": 0.48}, "F2": {"Vzz_1e21_V_per_m2": 17.0, "asymmetry": 0.42}, "F3": {"Vzz_1e21_V_per_m2": -13.9, "asymmetry": 0.93}}}, "structure": {"cell": {"a": 5.226, "b": 5.166, "c": 5.503, "alpha": 88.29, "beta": 97.34, "gamma": 104.75}, "sites": [["Cs", "1a", 0, 0, 0], ["Rh", "1h", 0.5, 0.5, 0.5], ["H", "1f", -0.5, 0, 0.5], ["F", "2i", 0.1561, 0.2908, 0.5438], ["F", "2i", 0.3642, 0.6024, 0.1862], ["F", "2i", 0.4406, 0.8294, 0.6347]], "relaxed_in": "r²SCAN", "starting_structure": "a calculated one from the Alexandria database"}, "ground_state": {"method": "r²SCAN", "program": "dft", "energy_above_hull_meV_per_atom": 15, "magnetic_order": "ferromagnetic", "kind_of_order_is_decided_in_this_method": false}, "notes_on_the_results": {"notes": ["Where the asymmetry is near 1, Vzz's sign and axis say little.", "The remaining notes are on the crystal's structure and ground state.", "The crystal's relaxation moved far from the starting structure.", "The magnetic order is undecided, since the lowest states are too close to rank with confidence.", "The gap depends on the order: in r²SCAN and on the same k-points, another state, with opposed spins and no net moment, has a gap that is 0.09 eV wider.", "Without a U, the gap in r²SCAN of a compound with moments on an open d shell can be several times too narrow.", "The ground state leaves out spin–orbit coupling, which is strong on Rh, and can change or remove the moments, and with them the order and any gap."]}, "run_times": {"this_property": ["r²SCAN single point with electric field gradients (9 atoms, 320 k-points, spin-polarised): 21 s on 16 vCPUs (Intel Xeon)."]}}